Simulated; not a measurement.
{"series": "Responses to fields and strains: Al0.75Sc0.25N with 8 La on cation sites, in a cell of 48 formula units, as a film", "what_changes": "the strain", "about": "These values are gathered from the members' own records, and the series may have further members that aren't given here. A pair of members is compared in the methods that have both. The methods disagree on it if two put it in opposite orders, each by more than any stated margin, and it's otherwise too close to tell if one is within that margin. Signs are counted likewise. A percentage is null where the mean size is within the margin. Agreement between methods doesn't show that they're right.", "quantities": [{"quantity": "the wurtzite phase's static permittivity along c", "methods_and_checks": ["DFT, for one domain at 0 K, from structures that the learned potential PET-MAD proposed. Each functional has its own relaxations. Against measurements, the static permittivity of stress-free cells in r²SCAN+rVV10 had errors of −35 to +15% (9 values) in AlN and its alloys."], "members": [{"member": "-3%", "r²SCAN+rVV10": 15.19, "r²SCAN": 15.35, "PBEsol": 16.08, "LDA": 15.82}, {"member": "-2%", "r²SCAN+rVV10": 15.38, "r²SCAN": 15.54, "PBEsol": 16.26, "LDA": 16.0}, {"member": "-1%", "r²SCAN+rVV10": 15.67, "r²SCAN": 15.83, "PBEsol": 16.57, "LDA": 16.28}, {"member": "0%", "r²SCAN+rVV10": 16.04, "r²SCAN": 16.21, "PBEsol": 17.01, "LDA": 16.69}, {"member": "1%", "r²SCAN+rVV10": 16.5, "r²SCAN": 16.68, "PBEsol": 17.58, "LDA": 17.26}, {"member": "2%", "r²SCAN+rVV10": 17.1, "r²SCAN": 17.28, "PBEsol": 18.4, "LDA": 18.15}, {"member": "3%", "r²SCAN+rVV10": 17.34, "r²SCAN": 17.42, "PBEsol": 19.05, "LDA": 18.99}], "agreement": {"margin": 0.05, "all methods": {"on_each_member's_sign": {"agree": 7, "disagree": 0}, "on_each_pair's_order": {"agree": 21, "disagree": 0}}, "r²SCAN against r²SCAN+rVV10": {"on_each_member's_sign": {"agree": 7, "disagree": 0}, "on_each_pair's_order": {"agree": 21, "disagree": 0}, "mean_difference": 0.156, "mean_absolute_difference_as_percent_of_the_mean_size": 1.0, "mean_absolute_difference_in_changes_between_members_as_percent_of_their_mean_size": 3.3}, "PBEsol against r²SCAN+rVV10": {"on_each_member's_sign": {"agree": 7, "disagree": 0}, "on_each_pair's_order": {"agree": 21, "disagree": 0}, "mean_difference": 1.1, "mean_absolute_difference_as_percent_of_the_mean_size": 6.8, "mean_absolute_difference_in_changes_between_members_as_percent_of_their_mean_size": 32.6}, "LDA against r²SCAN+rVV10": {"on_each_member's_sign": {"agree": 7, "disagree": 0}, "on_each_pair's_order": {"agree": 21, "disagree": 0}, "mean_difference": 0.853, "mean_absolute_difference_as_percent_of_the_mean_size": 5.3, "mean_absolute_difference_in_changes_between_members_as_percent_of_their_mean_size": 38.3}}}, {"quantity": "the wurtzite phase's e33, in C/m²", "methods_and_checks": ["DFT, for one domain at 0 K, from structures that the learned potential PET-MAD proposed. Each functional has its own relaxations. Against measurements, the constants e of stress-free cells in r²SCAN+rVV10 had errors of −13 to +24% (14 values) in AlN and its alloys."], "members": [{"member": "-3%", "r²SCAN+rVV10": 1.16, "r²SCAN": 1.14, "PBEsol": 1.25, "LDA": 1.29}, {"member": "-2%", "r²SCAN+rVV10": 1.44, "r²SCAN": 1.41, "PBEsol": 1.56, "LDA": 1.62}, {"member": "-1%", "r²SCAN+rVV10": 1.72, "r²SCAN": 1.68, "PBEsol": 1.87, "LDA": 1.97}, {"member": "0%", "r²SCAN+rVV10": 1.99, "r²SCAN": 1.93, "PBEsol": 2.16, "LDA": 2.27}, {"member": "1%", "r²SCAN+rVV10": 2.25, "r²SCAN": 2.18, "PBEsol": 2.45, "LDA": 2.57}, {"member": "2%", "r²SCAN+rVV10": 2.52, "r²SCAN": 2.45, "PBEsol": 2.79, "LDA": 2.95}, {"member": "3%", "r²SCAN+rVV10": 2.59, "r²SCAN": 2.49, "PBEsol": 2.97, "LDA": 3.17}], "agreement": {"margin": 0.015, "all methods": {"on_each_member's_sign": {"agree": 7, "disagree": 0}, "on_each_pair's_order": {"agree": 21, "disagree": 0}}, "r²SCAN against r²SCAN+rVV10": {"on_each_member's_sign": {"agree": 7, "disagree": 0}, "on_each_pair's_order": {"agree": 21, "disagree": 0}, "mean_difference": -0.0557, "mean_absolute_difference_as_percent_of_the_mean_size": 2.9, "mean_absolute_difference_in_changes_between_members_as_percent_of_their_mean_size": 5.0}, "PBEsol against r²SCAN+rVV10": {"on_each_member's_sign": {"agree": 7, "disagree": 0}, "on_each_pair's_order": {"agree": 21, "disagree": 0}, "mean_difference": 0.197, "mean_absolute_difference_as_percent_of_the_mean_size": 10.1, "mean_absolute_difference_in_changes_between_members_as_percent_of_their_mean_size": 17.5}, "LDA against r²SCAN+rVV10": {"on_each_member's_sign": {"agree": 7, "disagree": 0}, "on_each_pair's_order": {"agree": 21, "disagree": 0}, "mean_difference": 0.31, "mean_absolute_difference_as_percent_of_the_mean_size": 15.9, "mean_absolute_difference_in_changes_between_members_as_percent_of_their_mean_size": 27.5}}}, {"quantity": "the wurtzite phase's d33 with its plane clamped, in pm/V", "methods_and_checks": ["DFT, for one domain at 0 K, from structures that the learned potential PET-MAD proposed. Each functional has its own relaxations. Against measurements, the constants d of stress-free cells in r²SCAN+rVV10 had errors of −22 to +28% (9 values) in AlN and its alloys."], "members": [{"member": "-3%", "r²SCAN+rVV10": 4.39, "r²SCAN": 4.37, "PBEsol": 5.04, "LDA": 4.95}, {"member": "-2%", "r²SCAN+rVV10": 5.75, "r²SCAN": 5.71, "PBEsol": 6.73, "LDA": 6.68}, {"member": "-1%", "r²SCAN+rVV10": 7.42, "r²SCAN": 7.28, "PBEsol": 8.8, "LDA": 8.9}, {"member": "0%", "r²SCAN+rVV10": 9.24, "r²SCAN": 9.01, "PBEsol": 11.07, "LDA": 11.25}, {"member": "1%", "r²SCAN+rVV10": 11.23, "r²SCAN": 10.92, "PBEsol": 13.69, "LDA": 13.91}, {"member": "2%", "r²SCAN+rVV10": 13.62, "r²SCAN": 13.2, "PBEsol": 17.28, "LDA": 17.95}, {"member": "3%", "r²SCAN+rVV10": 14.71, "r²SCAN": 13.97, "PBEsol": 19.89, "LDA": 20.81}], "agreement": {"margin": 0.05, "all methods": {"on_each_member's_sign": {"agree": 7, "disagree": 0}, "on_each_pair's_order": {"agree": 21, "disagree": 0}}, "r²SCAN against r²SCAN+rVV10": {"on_each_member's_sign": {"agree": 7, "disagree": 0}, "on_each_pair's_order": {"agree": 21, "disagree": 0}, "mean_difference": -0.271, "mean_absolute_difference_as_percent_of_the_mean_size": 2.9, "mean_absolute_difference_in_changes_between_members_as_percent_of_their_mean_size": 6.1}, "PBEsol against r²SCAN+rVV10": {"on_each_member's_sign": {"agree": 7, "disagree": 0}, "on_each_pair's_order": {"agree": 21, "disagree": 0}, "mean_difference": 2.31, "mean_absolute_difference_as_percent_of_the_mean_size": 24.3, "mean_absolute_difference_in_changes_between_members_as_percent_of_their_mean_size": 39.7}, "LDA against r²SCAN+rVV10": {"on_each_member's_sign": {"agree": 7, "disagree": 0}, "on_each_pair's_order": {"agree": 21, "disagree": 0}, "mean_difference": 2.58, "mean_absolute_difference_as_percent_of_the_mean_size": 27.3, "mean_absolute_difference_in_changes_between_members_as_percent_of_their_mean_size": 48.7}}}, {"quantity": "the wurtzite phase's thickness coupling kt², in %", "methods_and_checks": ["DFT, for one domain at 0 K, from structures that the learned potential PET-MAD proposed. Each functional has its own relaxations. Against measurements, the coupling of stress-free cells in r²SCAN+rVV10 had errors of −4 to +94% (7 values) in AlN and its alloys."], "members": [{"member": "-3%", "r²SCAN+rVV10": 3.7, "r²SCAN": 3.5, "PBEsol": 4.2, "LDA": 4.4}, {"member": "-2%", "r²SCAN+rVV10": 5.7, "r²SCAN": 5.5, "PBEsol": 6.8, "LDA": 7.1}, {"member": "-1%", "r²SCAN+rVV10": 8.4, "r²SCAN": 8.0, "PBEsol": 10.1, "LDA": 10.8}, {"member": "0%", "r²SCAN+rVV10": 11.5, "r²SCAN": 10.8, "PBEsol": 13.7, "LDA": 14.7}, {"member": "1%", "r²SCAN+rVV10": 14.7, "r²SCAN": 13.9, "PBEsol": 17.7, "LDA": 19.0}, {"member": "2%", "r²SCAN+rVV10": 18.5, "r²SCAN": 17.4, "PBEsol": 22.8, "LDA": 24.8}, {"member": "3%", "r²SCAN+rVV10": 19.9, "r²SCAN": 18.4, "PBEsol": 26.0, "LDA": 28.2}], "agreement": {"margin": 0.15, "all methods": {"on_each_member's_sign": {"agree": 7, "disagree": 0}, "on_each_pair's_order": {"agree": 21, "disagree": 0}}, "r²SCAN against r²SCAN+rVV10": {"on_each_member's_sign": {"agree": 7, "disagree": 0}, "on_each_pair's_order": {"agree": 21, "disagree": 0}, "mean_difference": -0.7, "mean_absolute_difference_as_percent_of_the_mean_size": 5.9, "mean_absolute_difference_in_changes_between_members_as_percent_of_their_mean_size": 7.6}, "PBEsol against r²SCAN+rVV10": {"on_each_member's_sign": {"agree": 7, "disagree": 0}, "on_each_pair's_order": {"agree": 21, "disagree": 0}, "mean_difference": 2.7, "mean_absolute_difference_as_percent_of_the_mean_size": 22.9, "mean_absolute_difference_in_changes_between_members_as_percent_of_their_mean_size": 30.4}, "LDA against r²SCAN+rVV10": {"on_each_member's_sign": {"agree": 7, "disagree": 0}, "on_each_pair's_order": {"agree": 21, "disagree": 0}, "mean_difference": 3.8, "mean_absolute_difference_as_percent_of_the_mean_size": 32.3, "mean_absolute_difference_in_changes_between_members_as_percent_of_their_mean_size": 42.9}}}, {"quantity": "the wurtzite phase's C33, in GPa", "methods_and_checks": ["DFT, for one domain at 0 K, from structures that the learned potential PET-MAD proposed. Each functional has its own relaxations. Against measurements, the stiffness of stress-free cells in r²SCAN+rVV10 had errors of −16 to +14% (19 values) in AlN and its alloys."], "members": [{"member": "-3%", "r²SCAN+rVV10": 265.0, "r²SCAN": 261.0, "PBEsol": 249.0, "LDA": 261.0}, {"member": "-2%", "r²SCAN+rVV10": 250.0, "r²SCAN": 246.0, "PBEsol": 232.0, "LDA": 243.0}, {"member": "-1%", "r²SCAN+rVV10": 232.0, "r²SCAN": 230.0, "PBEsol": 212.0, "LDA": 221.0}, {"member": "0%", "r²SCAN+rVV10": 215.0, "r²SCAN": 215.0, "PBEsol": 195.0, "LDA": 202.0}, {"member": "1%", "r²SCAN+rVV10": 200.0, "r²SCAN": 200.0, "PBEsol": 179.0, "LDA": 185.0}, {"member": "2%", "r²SCAN+rVV10": 185.0, "r²SCAN": 185.0, "PBEsol": 161.0, "LDA": 165.0}, {"member": "3%", "r²SCAN+rVV10": 176.0, "r²SCAN": 178.0, "PBEsol": 149.0, "LDA": 152.0}], "agreement": {"margin": 1.5, "all methods": {"on_each_member's_sign": {"agree": 7, "disagree": 0}, "on_each_pair's_order": {"agree": 21, "disagree": 0}}, "r²SCAN against r²SCAN+rVV10": {"on_each_member's_sign": {"agree": 7, "disagree": 0}, "on_each_pair's_order": {"agree": 21, "disagree": 0}, "mean_difference": -1.14, "mean_absolute_difference_as_percent_of_the_mean_size": 0.8, "mean_absolute_difference_in_changes_between_members_as_percent_of_their_mean_size": 6.5}, "PBEsol against r²SCAN+rVV10": {"on_each_member's_sign": {"agree": 7, "disagree": 0}, "on_each_pair's_order": {"agree": 21, "disagree": 0}, "mean_difference": -20.9, "mean_absolute_difference_as_percent_of_the_mean_size": 9.6, "mean_absolute_difference_in_changes_between_members_as_percent_of_their_mean_size": 10.7}, "LDA against r²SCAN+rVV10": {"on_each_member's_sign": {"agree": 7, "disagree": 0}, "on_each_pair's_order": {"agree": 21, "disagree": 0}, "mean_difference": -13.4, "mean_absolute_difference_as_percent_of_the_mean_size": 6.2, "mean_absolute_difference_in_changes_between_members_as_percent_of_their_mean_size": 21.0}}}]}